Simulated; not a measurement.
{"property": "capture of carriers at a defect's level", "host": "α-quartz SiO₂", "formula": "SiO2", "space_group": "P3_221", "defect": "Zr on a site of Si next to an interstitial Li", "symbol": "Zr_Si–Li_i", "level": "(+1/0)", "series": ["Capture at the levels of Zr_Si–Li_i in α-quartz SiO₂", "Capture at the (+1/0) level of Zr_Si in α-quartz SiO₂, alone and with a neighbouring defect", "Capture at the (+1/0) level of Li_i in α-quartz SiO₂, alone and with a neighbouring defect"], "method": "Every value is calculated by DFT, and not measured, in our plane-wave PAW DFT code. Each is under its method's name: the screened hybrid HSE06; DD-r²SCAN, which is r²SCAN with a share of 1/ε∞ = 0.417 of unscreened exact exchange; the middle-range hybrid HISS; or plain r²SCAN, whose gap is too narrow. The cell has 144 sites, on r²SCAN's lattice, with one mean-value k-point and smooth cutoffs centred on 510 eV (HSE06 and HISS) and 540 eV (DD-r²SCAN and r²SCAN). Each charge's start came from a search of many sites, shapes and spins in r²SCAN and HSE06, on an earlier build. HSE06 relaxed those starts. To find two states that a downhill path joins, one charge's structure is then given the other charge and relaxed. Each method relaxed both states at those spins, and followed each along the line through the minima, with closed shells kept unpolarised. Lower electronic states were searched for at both minima's structures, and not at the other points. The points take a looser SCF tolerance than the default, which moved a test's energy by under 0.2 meV. Where the carrier leaves its orbital on the defect, the difference of the two curves is extended as a straight line. Levels have Kumagai and Oba's correction (Phys. Rev. B 89, 195205), and count from that method's own band edges. The ions beyond the cell are added, as a second vibration that a point charge displaces, to the relaxation energies, Huang–Rhys factors, light, barriers and cross-sections. Cross-sections follow Alkauskas, Yan and Van de Walle (Phys. Rev. B 90, 075202), on each method's anharmonic curves. All take HSE06's electron–phonon coupling with the bands within 26 meV of the edge, uncorrected for the cell's charge, and a point charge's Sommerfeld factor at HSE06's harmonic mean mass. That analysis is by our own code. There is no spin–orbit coupling, dispersion term, vibrational entropy or narrowing of the gap by vibrations.", "lab_check": {"result": "This kind missed most of the marks that were set before it was compared with measurements. Only its levels passed. The figures are HSE06's, mostly for Si, Ge and GaN, and no gate oxide or silicon nitride was checked.", "levels": "Passed in HSE06 and DD-r²SCAN, and missed in the other two. 55 of 57 were found, and missed by 0.13 eV on average (10% of the gap), and by up to 0.67. DD-r²SCAN's missed by 0.13, HISS's by 0.18 and r²SCAN's by 0.28. Differences within a host missed by 0.14 eV, which is 90% of their mean size, though those over 0.2 eV had the right sign in 93% of pairs. The only three in oxides (Ga₂O₃ and ZnO) were all about 0.4 eV too shallow (34 to 71% of their depth). HSE06's gaps of GaN and AlN are 8% too narrow, and the other hybrids' 5 to 16% too wide. Oxides' gaps may be further off.", "relaxation_energies": "Missed. 20 were too large by 0.17 eV on average (53% of the measured mean), as an offset and not a factor, and the other hybrids' were larger still. In GaN about 0.07 eV of that comes from how the measured ones are defined. Changes within a host were good to 28%, and those over 0.1 eV had the right sign in 96% of pairs. Ten phonon energies were 37% too low, largely as they leave out the ions beyond the cell.", "light": "Missed. All 16 energies were too low, by 0.45 eV on average (17%; DD-r²SCAN's missed by 12% and HISS's by 11%) and by up to 1.3 in ZnO, though changes over 0.2 eV within a host all had the right sign. Ten widths in GaN were within 11% on average, but their order was unreliable.", "cross_sections": "Missed badly. 30 of 44 got a value. The 16 that release under three times their relaxation energy were off by a median factor of 10, and by up to 10⁵. The other 14 were off by a median factor of about 6,000, and by up to 10¹⁰ or more, nearly all too low, as were all 7 at attractive centres.", "barriers": "Missed. The cross-sections' own had a value for only 11, which missed by 0.02 eV on average, or as much as their size. Of the 16 classical barriers on the curves, 8 were under 0.1 eV, and the rest were 0.12 to 2.3 eV. So a high barrier or a small cross-section here doesn't show that the real capture is slow."}, "known_error": "A random sample, of 69 levels of 25 defects, was repeated in HSE06 in a cell about twice as large, at one k-point. In gaps over 2 eV the levels moved by 0.3% of the gap on average, the relaxation energies by 1.5% of their mean and the barriers by 5% of theirs. In narrower gaps those were 1.3%, 7% and 27%, the last mostly in a few cases. Cross-sections typically moved under twofold, but at worst by over 10⁵ (in Ge). By the later, fuller set of those repeats, about one in nine distances between the minima, and one in seven Huang–Rhys factors, moved by 10% or more. Searching 26 crossings in all coordinates changed their barriers by about 20% of their mean, and lowered 5 by over 0.1 eV. In a small cell, VASP's HSE06 repeated 172 sums of the two relaxation energies to 0.3% of their mean in the wider gaps, and to 0.5% in the narrower. In one more it ended in another electronic state, and was 55% higher. A barrier that rests on an extended curve is rough. Searching 61 defects again, with three times the random moves, found a lower state at 7 of their 183 stable charges (4%).", "definitions": "Q is the mass-weighted distance along the straight line from the higher charge's minimum (x = 0) to the lower's (x = 1). A charge's relaxation energy is its energy at the other's structure above its own minimum. Its phonon energy is from the cell's curvature along Q about that minimum, and its Huang–Rhys factor counts the phonons in its relaxation. A barrier on the curves is the least classical energy at which the two states meet, with the carrier at its band's edge. Tunnelling or a crossing off the line can make a real activation energy far lower, and a repulsive centre's field adds to it. Marcus's is (released − λ)²/4λ, for the mean relaxation energy λ, where the two are within twofold. A capture is inverted if it releases more than the final charge's relaxation energy. Light's energies are vertical ones, between the level and that band's edge. They're given where they lie in the gap and both charges keep the carrier on the defect, and don't show that it glows. A width is at half height, for a Gaussian. It takes one vibration along the line for all those in the cell, and so is narrower than they would give wherever soft and stiff ones both take part. A cross-section is for direct capture by many phonons alone, into one final structure, and is the coefficient over √(3kT/m), with the density-of-states mass. It leaves out capture through excited or hydrogen-like states, other vibrations, Auger capture and light, so a real one can be far larger. The carrier is taken to be in its band, though many oxides trap holes by themselves. A host's atom between the sites, with an empty site beside it, has sometimes just swung aside by about 1 Å, with its bonds whole. A small v is a vacancy.", "notes_with_values_in_HSE06_unless_they_name_another_method": ["Some of these results are doubtful; see the notes after them."], "band_gap_eV": {"HSE06": 7.82, "DD-r²SCAN": 10.58, "HISS": 8.97, "r²SCAN": 6.61}, "level_above_valence_band_eV": {"HSE06": 6.16, "DD-r²SCAN": 7.7, "HISS": 6.8, "r²SCAN": 5.27}, "distance_between_the_minima_u½Å": {"HSE06": 2.99, "DD-r²SCAN": 3.18, "HISS": 2.97, "r²SCAN": 3.22}, "longest_move_of_an_atom_Å": {"HSE06": 0.26, "DD-r²SCAN": 0.26, "HISS": 0.25, "r²SCAN": 0.29}, "part_of_each_relaxation_energy_from_ions_beyond_the_cell_eV": 0.33, "states": [{"charge": 1, "net_spin_μB": 0, "structure_in_HSE06": "One Zr lies 0.37 Å from a 4-fold site of Si, with 4 O at 1.90 to 1.98 Å. One Li lies between the sites, with 4 O at 1.96 to 1.98 Å and 1 Si at 2.59 Å. Those two atoms are 2.84 Å apart.", "relaxation_energy_eV": {"HSE06": 1.26, "DD-r²SCAN": 1.36, "HISS": 1.32, "r²SCAN": 1.26}, "phonon_energy_meV": {"HSE06": 30, "DD-r²SCAN": 29, "HISS": 31, "r²SCAN": 27}, "Huang_Rhys_factor": {"HSE06": 34.0, "DD-r²SCAN": 38.0, "HISS": 35.0, "r²SCAN": 37.0}}, {"charge": 0, "net_spin_μB": 1, "structure_in_HSE06": "One Zr lies 0.43 Å from a 4-fold site of Si, with 4 O at 1.95 to 2.09 Å. One Li lies between the sites, with 4 O at 1.82 to 2.00 Å and 1 Si at 2.59 Å. Those two atoms are 2.92 Å apart.", "relaxation_is_a_rough_one_from_an_extended_curve_in": "r²SCAN", "relaxation_energy_eV": {"HSE06": 1.23, "DD-r²SCAN": 1.4, "HISS": 1.34, "r²SCAN": 1.17}, "phonon_energy_meV": {"HSE06": 31, "DD-r²SCAN": 31, "HISS": 32, "r²SCAN": 29}, "Huang_Rhys_factor": {"HSE06": 32.0, "DD-r²SCAN": 38.0, "HISS": 34.0, "r²SCAN": 32.0}}], "electron_capture": {"reaction": "Zr_Si–Li_i(+1) + e⁻ → Zr_Si–Li_i(0)", "centre": "attractive", "energy_released_eV": {"HSE06": 1.66, "DD-r²SCAN": 2.88, "HISS": 2.18, "r²SCAN": 1.33}, "barrier_rests_on_an_extended_curve_in": "HSE06, DD-r²SCAN, HISS and r²SCAN", "barrier_on_the_curves_eV": {"HSE06": 0.05, "r²SCAN": 0.01}, "Marcus's_barrier_eV": {"HSE06": 0.03, "DD-r²SCAN": 0.41, "HISS": 0.14, "r²SCAN": 0.0}, "emitted_light_eV": {"HSE06": 0.43, "DD-r²SCAN": 1.48, "HISS": 0.83}, "its_width_at_0_K_eV": {"DD-r²SCAN": 0.62, "HISS": 0.62}, "absorbed_light_that_frees_the_carrier_eV": {"HSE06": 2.92, "DD-r²SCAN": 4.24, "HISS": 3.49, "r²SCAN": 2.59}, "doubts_on_the_cross_section": "With the coupling at Zr_Si–Li_i(+1) instead, HSE06 gives 3.4e-14 cm². A value over 8.7e-14 cm² passes what s-wave scattering allows at 300 K, so it only shows that the capture is very fast.", "direct_multiphonon_cross_section_at_300_K_cm²": {"HSE06": 4.9e-13, "DD-r²SCAN": 1.7e-16, "HISS": 6.2e-14, "r²SCAN": 1.4e-12}, "its_range_among_the_hybrids_in_decades": 3.5, "in_HSE06": {"coupling_eV_per_u½Å": 0.063, "coupling_taken_at": "Zr_Si–Li_i(0)", "Sommerfeld_factor_at_300_K": 25.0, "coefficient_at_300_K_cm³_per_s": 8.2e-06, "cross_section_cm²": {"150 K": 8.2e-13, "450 K": 3.8e-13}, "its_activation_energy_near_300_K_eV": -0.02}}, "hole_capture": {"reaction": "Zr_Si–Li_i(0) + h⁺ → Zr_Si–Li_i(+1)", "centre": "neutral", "energy_released_eV": {"HSE06": 6.16, "DD-r²SCAN": 7.7, "HISS": 6.8, "r²SCAN": 5.27}, "barrier_on_the_curves_eV": {"HSE06": "over 2.5", "DD-r²SCAN": "over 2.5", "HISS": "over 2.5", "r²SCAN": "over 2.5"}, "Marcus's_barrier_eV": {"HSE06": "over 2.5", "DD-r²SCAN": "over 2.5", "HISS": "over 2.5", "r²SCAN": "over 2.5"}, "emitted_light_eV": {"HSE06": 4.9, "DD-r²SCAN": 6.34, "HISS": 5.48, "r²SCAN": 4.02}, "its_width_at_0_K_eV": {"HSE06": 0.61, "DD-r²SCAN": 0.62, "HISS": 0.62, "r²SCAN": 0.6}, "absorbed_light_that_frees_the_carrier_eV": {"HSE06": 7.4, "DD-r²SCAN": 9.1, "HISS": 8.14}, "doubts_on_the_cross_section": "In HSE06 the capture releases over three times its relaxation energy, where one vibration gives far too little, and other routes usually take over.", "direct_multiphonon_cross_section_at_300_K_cm²": {"HSE06": "under 1e-24", "DD-r²SCAN": "under 1e-24", "HISS": "under 1e-24", "r²SCAN": "under 1e-24"}, "in_HSE06": {"coupling_eV_per_u½Å": 0.006, "coupling_taken_at": "Zr_Si–Li_i(+1)", "Sommerfeld_factor_at_300_K": 1.0}}, "agreement_between_methods": {"the_level_lies": {"in the gap's upper half": "HSE06, DD-r²SCAN, HISS and r²SCAN"}, "the_lower_barrier_on_the_curves_is": {"the electron's": "HSE06, DD-r²SCAN, HISS and r²SCAN"}, "the_electron's_capture_is": {"inverted": "HSE06, DD-r²SCAN, HISS and r²SCAN"}, "the_hole's_capture_is": {"inverted": "HSE06, DD-r²SCAN, HISS and r²SCAN"}, "range_of_λ_among_the_hybrids_as_percent_of_its_mean": 10}, "atoms_in_HSE06": {"orbital_that_takes_the_carrier": "By Löwdin's projections at x = 0.5 and one k-point, which can make like atoms differ, it has 83% on Zr1 (mostly d), and 1% on the half of the atoms that is furthest from the defect.", "bonds_and_near_distances_that_change_most_Å_from_+1_to_0": ["O5–Li1 1.970 → 1.822", "O3–Li1 1.961 → 1.822", "O5–Zr1 1.973 → 2.089", "O3–Zr1 1.976 → 2.090", "O2–Zr1 1.902 → 1.955", "O1–Zr1 1.901 → 1.953"], "columns": "atom | place at x = 0, in Å from the defect's middle | move to x = 1, in Å | moments at x = 0 and 1, in μB | Bader charges likewise", "nearest_atoms": ["Zr1 | -1.42 -0.01 0.01 | -0.07 0.00 -0.01 | 0.00 0.74 | 2.71 2.21", "Li1 | 1.42 0.01 -0.01 | 0.01 0.00 0.01 | 0.00 0.01 | 0.90 0.89", "O1 | -2.42 1.39 0.82 | -0.03 0.18 -0.18 | 0.00 0.02 | -1.48 -1.54", "O2 | -2.46 -1.37 -0.82 | -0.04 -0.18 0.17 | 0.00 0.02 | -1.48 -1.54", "O3 | 0.02 -0.70 1.17 | 0.13 -0.02 -0.09 | 0.00 0.04 | -1.53 -1.60", "O4 | 2.95 -1.05 -0.64 | 0.03 0.00 -0.02 | 0.00 0.00 | -1.69 -1.69", "O5 | -0.01 0.69 -1.18 | 0.16 0.02 0.09 | 0.00 0.04 | -1.53 -1.60", "O6 | 2.95 1.08 0.65 | 0.04 0.01 -0.01 | 0.00 0.00 | -1.69 -1.69"]}, "curves_in_HSE06": {"columns": "x | Q in u½Å | the cell's energy in eV above its own minimum, of Zr_Si–Li_i(+1) | of Zr_Si–Li_i(0). Brackets mark a point that the curve leaves out, as one charge's electrons are changing their state there or before it, and a dash one that wasn't obtained.", "points": ["-1.66 | -4.97 | 2.605 | –", "-1.22 | -3.66 | 1.403 | –", "-0.80 | -2.40 | 0.601 | (2.030)", "-0.39 | -1.16 | 0.140 | (1.458)", "0.00 | 0.00 | 0.000 | 0.899", "0.25 | 0.75 | 0.058 | 0.534", "0.50 | 1.49 | 0.232 | 0.244", "0.75 | 2.24 | 0.524 | 0.062", "1.00 | 2.99 | 0.932 | 0.000", "1.37 | 4.10 | 1.767 | 0.146", "1.76 | 5.25 | 2.903 | 0.605", "2.15 | 6.42 | 4.355 | 1.404", "2.56 | 7.63 | 6.194 | 2.605"]}, "host_crystal": {"primitive_cell_Å": ["4.9192 0.0000 0.0000", "-2.4596 4.2602 0.0000", "0.0000 0.0000 5.4160"], "supercell_matrix": [[-2, 1, 0], [-2, -3, 0], [2, 1, 2]], "nearest_image_Å": 13, "means_over_directions_in_r²SCAN": {"optical_permittivity": 2.4, "static_permittivity": 4.5, "mean_longitudinal_optical_phonon_meV": 124}, "masses_of_one_band_and_valley_in_HSE06": {"electron": {"density_of_states": 0.49, "harmonic_mean": 0.49}, "hole": {"density_of_states": 4.2, "harmonic_mean": 3.0}}}, "notes_on_the_results": {"notes_with_values_in_HSE06_unless_they_name_another_method": ["A level that involves a strongly relaxed state can depend on the cell. "]}, "run_times": ["HSE06 relaxation and search for lower electronic states in our DFT code, 3 runs (145 atoms): 17 to 28 s each on one H100.", "HSE06 in our DFT code: both charges' relaxations, the points of both curves, and the searches for lower electronic states (145 atoms): 156 s on one H100.", "HSE06 relaxation of the perfect supercell, and band edges in the primitive cell, in our DFT code (144 atoms): 15 s on one H200.", "HSE06 electron–phonon couplings with the band edges in our DFT code (145 atoms): 143 s on one H100.", "DD-r²SCAN in our DFT code: both charges' relaxations, the points of both curves, and the searches for lower electronic states (145 atoms): 245 s on one H100.", "DD-r²SCAN relaxation of the perfect supercell, and band edges in the primitive cell, in our DFT code (144 atoms): 14 s on one H200.", "HISS in our DFT code: both charges' relaxations, the points of both curves, and the searches for lower electronic states (145 atoms): 214 s on one H100.", "HISS relaxation of the perfect supercell, and band edges in the primitive cell, in our DFT code (144 atoms): 24 s on one H200.", "r²SCAN in our DFT code: both charges' relaxations, the points of both curves, and the searches for lower electronic states (145 atoms): 591 s on 32 vCPUs (AMD EPYC 9755).", "r²SCAN relaxation of the perfect supercell, and band edges in the primitive cell, in our DFT code (144 atoms): 10 s on 32 vCPUs (AMD EPYC)."]}